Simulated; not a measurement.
{"formula": "ScCo2Ni4", "space_group": "I4/mmm", "property": "plasma frequency and Fermi velocity", "method": {"name": "r²SCAN", "program": "The DFT code and BoltzTraP2 26.3.1", "known_error": "In our tests on 28 metals, its plasma frequencies missed the measured ones by 13% in the median and were mostly too high, most of all in the magnets Fe and FeSn, at 1.7 and 2.6 times the measured."}, "notes": ["BoltzTraP2 interpolated the bands from 574 irreducible k-points. The sums over the Fermi surface are at 300 K, without spin–orbit coupling. The plasma frequency is Drude's, unscreened. All electrons are taken to have one mean free path λ, which isn't calculated. Correlations that make electrons heavier are left out.", "These are the figures of the magnetic order that is given, and can change much with that order.", "The remaining notes are on the crystal's structure and ground state.", "r²SCAN puts the magnetic metals Cr, Fe and Co too low in energy beside many of their compounds, so one that has been made can seem unstable, most of all where that element is among its competing phases.", "r²SCAN can give a metal moments that are too large, or that the real one lacks, and can choose the wrong order."], "structure": {"cell": {"a": 6.042, "c": 4.628}, "sites": [["Sc", "2a", 0, 0, 0], ["Co", "4d", 0, 0.5, 0.25], ["Ni", "8h", 0.3029, 0.3029, 0]], "relaxed_in": "r²SCAN", "starting_structure": "a calculated one from the Alexandria database"}, "values": {"plasma_frequency_eV": 4.23, "rms_fermi_velocity_1e5_m_per_s": 2.68, "resistivity_times_mean_free_path_1e-16_ohm_m2": 9.65, "lowest_plasma_frequency_eV": 4.12, "highest_plasma_frequency_eV": 4.44, "resistivity_times_mean_free_path_along_best_axis_1e-16_ohm_m2": 7.34, "resistivity_times_mean_free_path_along_worst_axis_1e-16_ohm_m2": 11.5, "spin_polarisation_of_current_percent": 29}, "ground_state": {"method": "r²SCAN", "program": "dft", "energy_above_hull_meV_per_atom": 76, "magnetic_order": "ferromagnetic"}, "notes_on_the_results": {"notes": ["The plasma frequency is 4.12 eV in the ab plane and 4.44 along c, with a root mean square of 4.23.", "The resistivity times λ is 11.5 × 10⁻¹⁶ Ω m² in the ab plane and 7.34 along c, with a harmonic mean of 9.65.", "The mean plasma frequency is 3.40 eV for the majority spin and 2.52 eV for the minority spin, which add in squares. In these sums the two spins have 0.14 and 1.01 states per eV and atom, with root-mean-square velocities of 6.21 and 1.70 × 10⁵ m/s. With one relaxation time, the current's spin polarisation is 29%, in favour of the majority spin."]}, "run_times": {"this_property": ["r²SCAN single point with band energies, 5 runs (7 atoms, 11×11×11 k-mesh, spin-polarised): from 12 s (bands at 320 k-points) to 20 s (bands at 574 k-points) on 16 vCPUs (AMD EPYC), summing to 83 s.", "BoltzTraP2, band interpolation and Boltzmann transport, 3 runs (7 atoms, 16 bands): from 15 s (94 irreducible k-points) to 24 s (574 irreducible k-points) on 4 vCPUs (Intel Xeon), summing to 57 s.", "Together these used 26 vCPU-minutes."]}}